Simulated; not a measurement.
{"formula": "Ag2Au4Zn5", "space_group": "C2/m", "property": "orbital make-up of the electronic states", "method": {"name": "r²SCAN, with Löwdin's projections of the states", "program": "our DFT code", "known_error": "In our tests on 61 crystals, our DFT code and VASP agreed within 0.05 eV on a centre and 1 point on a share nine times in ten, but another choice of orbitals often changes a share by 10 to 60% of itself, and typically moves a centre by 0.1 eV, or by 0.3 for an early metal's d and 0.7 for a metal's p."}, "notes": ["Our DFT code projects the states on free atoms' orbitals, made orthogonal by Löwdin's method, and our own script averages over energy, so counts and shares are approximate.", "A shell's centre is the mean energy of the middle 80% of its filled states, over all its element's atoms, and its marks are the means around their 10% and 90% points. Its count includes its share of the bonds, so a formally empty shell has one too.", "In our tests against measurement (in arXiv:1505.05245 and arXiv:2007.11150), r²SCAN put the d states of Zn and Cd 1.6 to 3.2 eV too high.", "Energies are from the Fermi level, and states are counted down to −12 eV, or −17 for Zn 3d. A shell may have gaps between its marks, so its centre is a mean and needn't be a level. Weight in a distant band can pull a mark far out, and the centre too.", "Densities of states are of both spins, and are converged to about 5%, except beside narrow peaks and in dips. Those at the Fermi level are averaged over about 0.1 eV, so beside a steep edge they take in its tail.", "These states are calculated without spin–orbit coupling, which would split Au 5d."], "caution": "Some of these results are doubtful; see the notes after them.", "structure": {"cell": {"a": 9.388, "b": 5.622, "c": 7.606, "beta": 114.04}, "sites": [["Ag", "4i", 0.409, 0, 0.7124], ["Au", "4i", 0.1168, 0, 0.367], ["Au", "4i", 0.2801, 0, 0.9986], ["Zn", "2a", 0, 0, 0], ["Zn", "8j", 0.1458, 0.2563, 0.6743]], "relaxed_in": "r²SCAN", "starting_structure": "a calculated one from the Alexandria database"}, "values": {"filled_shells": {"Ag 4d": {"electrons_per_atom": 9.9, "centre_eV": -4.93, "lower_mark_eV": -6.3, "upper_mark_eV": -3.6}, "Au 5d": {"electrons_per_atom": 9.8, "centre_eV": -4.9, "lower_mark_eV": -6.8, "upper_mark_eV": -3.5}, "Zn 3d": {"electrons_per_atom": 10.0, "centre_eV": -7.7, "lower_mark_eV": -8.1, "upper_mark_eV": -6.7}}, "states_at_the_fermi_level_per_eV_per_atom": 0.27, "mean_states_per_eV_per_atom_in_ranges_from_the_fermi_level": {"−1.5 to 0 eV": 0.28, "−0.3 to 0 eV": 0.3, "0 to 0.3 eV": 0.22, "0 to 1.5 eV": 0.25}, "shares_at_the_fermi_level_percent": {"Au 5d": 8, "Ag 4d": 3, "Zn 3d": 1, "the rest": 87}, "states_at_the_fermi_level_per_eV_per_atom_of_its_element": {"Ag 4d": 0.046, "Au 5d": 0.062, "Zn 3d": 0.005}}, "ground_state": {"method": "r²SCAN", "program": "our DFT code", "energy_above_hull_meV_per_atom": 64, "magnetic_order": "none"}, "notes_on_the_results": {"notes": ["Within 1.5 eV of the Fermi level the density of states, per eV and atom and averaged over about 0.1 eV, is highest (0.32) at −0.60 eV. Within 1.5 eV of the Fermi level it is lowest (0.22) at +0.15 eV.", "The rest of the states lies in shells that aren't named, such as most elements' outer s, or in no orbital, as between the atoms. At the Fermi level it is so large that the named shells are a poor description. Most metals' empty p shells aren't projected on, so their neighbours' counts and shares take in part of that weight."]}, "run_times": {"this_property": ["Our DFT code, r²SCAN single point with density of states (11 atoms, 320 k-points, 1,960-point k-mesh for the density of states): 67 s on 16 vCPUs (Intel Xeon)."]}}